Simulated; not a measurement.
{"formula": "Co2Ta9S6", "space_group": "P-62m", "property": "altermagnetism and spin splitting", "method": {"name": "r²SCAN", "program": "dft", "known_error": "Its classing of a given order agreed with a second analysis for all 137 antiferromagnets in our tests, and r²SCAN overstated the largest splitting by 40% in the one metal that we set against photoemission (Yang et al., arXiv:2405.12575)."}, "notes": ["The remaining notes are on the crystal's structure and ground state.", "r²SCAN can give a metal moments that are too large, or that the real one lacks, and can choose the wrong order."], "structure": {"cell": {"a": 10.294, "c": 6.602}, "sites": [["Co", "4h", "1/3", "2/3", 0.2244], ["Ta", "6i", 0.4566, 0, 0.2513], ["Ta", "6j", 0.1927, 0.7387, 0], ["Ta", "6k", 0.2102, 0.7398, 0.5], ["S", "3f", 0.2737, 0, 0], ["S", "3g", 0.2741, 0, 0.5], ["S", "6i", 0.703, 0, 0.2602]], "relaxed_in": "r²SCAN", "starting_structure": "a measured one from the Crystallography Open Database"}, "values": {"is_altermagnet": true, "largest_spin_moment_within_a_sphere_μB": 0.74, "wave_type": "g", "mean_splitting_in_the_top_1_eV_of_filled_states_eV": 0.009, "mean_splitting_in_the_bottom_1_eV_of_empty_states_eV": 0.01, "largest_splitting_in_those_filled_states_eV": 0.074, "largest_spin_polarisation_of_a_current_percent": 0, "is_clearly_below_other_sorts_of_order": false, "best_other_order_less_best_altermagnet_meV_per_magnetic_atom": 1.0}, "ground_state": {"method": "r²SCAN", "program": "dft", "energy_above_hull_meV_per_atom": 0, "magnetic_order": "antiferromagnetic"}, "notes_on_the_results": {"notes": ["In the calculated order, spins are opposed in all of the Co–Co pairs at 2.96 Å and in all at 3.64 Å. The real crystal's pattern can be another.", "It is an altermagnet, of g-wave type. No translation or inversion takes one spin's atoms to the other's, but a sixfold rotoinversion does. So the two spins' bands are split, with a sign that changes across four surfaces through Γ. Of the orders that were searched, the best that isn't an altermagnet lies within 4 meV per Co of it, which is too close to rank. That compares the best order of each sort on the structure and k-points of the search's rougher runs, and so leaves out what each gains by relaxing. The two oppose about the same shares of the near pairs of spins, so a list of orders by those shares may show them as one. An order that alternates from cell to cell is no altermagnet. For each of the 3 distinct ways to double the cell, the one that is most like this order was also run, with no atom moved from this order's own relaxed structure. The lowest of those, which alternates across the (100) planes, lies within 4 meV per Co of it, which is too close to rank. The energy that is given for the best other order counts the lowest of the doubled cells too.", "The splittings leave out spin–orbit coupling, and are between each band and the same band of the other spin at its k-point. A mean splitting is over a mesh of 251 k-points that is skewed to keep off the planes where symmetry allows no splitting. The largest splitting found in the top 1 eV of the filled states is 0.074 eV, between −0.44 and −0.37 eV from the Fermi level, at a point near k = (0.36, 0, 0.4). Bands are paired in order of energy, which understates a splitting where they cross. By its symmetry, a current is unpolarised in every direction. Here k is in the reciprocal axes of the conventional cell."]}, "run_times": {"this_property": ["r²SCAN single point with band energies (34 atoms, 200 k-points, bands at 125 k-points, spin-polarised): 4.8 min on 16 vCPUs (AMD EPYC).", "r²SCAN single point, 6 runs (spin-polarised): from 48 s (34 atoms, 96 k-points) to 3.0 min (68 atoms, 48 k-points) on 16 vCPUs (AMD EPYC), summing to 12 min.", "Together these used 4.5 vCPU-hours."]}}